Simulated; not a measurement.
{"material": "monolayer MoSi₂N₄ on Pb(111)", "family": "contacts to monolayer semiconductors", "design": {"channel": "MoSi2N4", "contact": "Pb", "face": null}, "system": "monolayer MoSi₂N₄ on Pb(111)", "channel": "MoSi₂N₄", "contact": "Pb", "contact_structure": "fcc", "contact_face": "(111)", "method": "One unstrained sheet on a slab of the contact, relaxed in r²SCAN+rVV10 by our DFT code, with 0.1 eV of Gaussian smearing, from a structure that the learned potential PET-MAD had chosen and relaxed. The free sheet's HSE06 band edges, with spin–orbit shifts from r²SCAN in VASP, are placed by the electrostatic potential at the sheet's innermost atoms. The values are the cells' weighted mean.", "check_against_measurements": {"summary": "Against published spectra of 18 monolayers on clean conductors (such as those of Bruix et al.), hole barriers were 0.20 eV off (root mean square, and 0.64 at worst), and the change from one channel to another 0.13 eV off, while three monolayer transistors' electron barriers (Xing et al. and Liu et al.) were 0.16 to 0.63 eV under the calculated ones. The change from one contact to another is much less sure: in those spectra it was 0.23 eV off, no better than predicting no change (0.20), and in devices, mostly of thicker flakes that were calculated as one sheet, it was 0.34 eV off against 0.42, a gain that rests on one laboratory's series, with only 5 of 14 large calculated changes measured at half their size or more. One more measured contact gave no result, as its relaxation didn't settle. A later comparison, with one spectrum each of MoSSe, WSSe, PtTe₂, phosphorene, arsenene and PbI₂ (such as that of Sakano et al.), was worse: their hole barriers were 0.38 eV off (0.73 for phosphorene), and a change of channel 0.41 eV, against 0.73 for predicting none. Beyond those, only the dichalcogenides of Mo and W, PtSe₂, InSe and GaSe were compared. The other properties, the metallic compounds and most of the other contacts weren't.", "properties": {"electron barrier": {"bar": "missed, with an error of 0.23 eV in a change of contact in spectra, against 0.20 for predicting no change, though it met the bar in devices and, over all the spectra, for a change of channel", "least_change_taken_as_resolved": "0.45 eV"}, "hole barrier": {"bar": "missed, with an error of 0.23 eV in a change of contact in spectra, against 0.20 for predicting no change, though it met the bar in devices and, over all the spectra, for a change of channel", "least_change_taken_as_resolved": "0.45 eV"}}, "failed": {"a barrier's change between two contacts, against spectra": "an error in a change of 0.23 eV, against a bar of 0.40 and 0.20 for predicting no change, though it beat that against devices"}}, "limits": "This is an ideal, clean and static contact to an undoped sheet, unlike a metal that is evaporated straight onto one. The free sheet's edges are moved rigidly, which leaves out the contact's screening of the gap and the mixing of their states. Barriers read from transistors can be far lower. Only pure Fe, Co and Ni have spin, and no charge density wave is looked for, though a contact's free top layer can relax into one. The sheet can shift one thin slab's work function by up to about 0.3 eV.", "definitions": "The electron barrier is the sheet's conduction edge less the Fermi level, and the hole barrier the Fermi level less its valence edge. The spacing is between the two facing planes of atoms. The work of separation parts the two without letting either relax.", "free_sheet": {"structure": "MoSi₂N₄ type (α₁)", "lattice_A": [2.889, 2.889], "ionisation_energy_eV": 5.873, "electron_affinity_eV": 3.496}, "values": {"electron_barrier_eV": 0.131, "hole_barrier_eV": 2.246, "work_function_of_slab_underside_eV": 3.791, "vacuum_level_change_on_adding_sheet_eV": -0.171, "rigid_work_of_separation_J_per_m2": 0.318, "spacing_between_outer_planes_A": 3.56}, "cells": [{"contact_thickness": "4 planes", "contact_strains": [-0.0087, -0.0087], "area_A2": 93.98, "weight": 0.5, "values": {"electron_barrier_eV": 0.185, "hole_barrier_eV": 2.192, "work_function_of_slab_underside_eV": 3.951, "vacuum_level_change_on_adding_sheet_eV": -0.276, "rigid_work_of_separation_J_per_m2": 0.31, "spacing_between_outer_planes_A": 3.586}, "largest_force_eV_per_A": 0.038, "structure_from_learned_potential": {"cell_A": [[-2.889, 10.009, 0.0], [-7.223, -7.507, 0.0], [0.0, 0.0, 33.077]], "symbols": ["Mo", "N", "Si", "N", "N", "Si", "N", "Mo", "N", "Si", "N", "N", "Si", "N", "Mo", "N", "Si", "N", "N", "Si", "N", "Mo", "N", "Si", "N", "N", "Si", "N", "Mo", "N", "Si", "N", "N", "Si", "N", "Mo", "N", "Si", "N", "N", "Si", "N", "Mo", "N", "Si", "N", "N", "Si", "N", "Mo", "N", "Si", "N", "N", "Si", "N", "Mo", "N", "Si", "N", "N", "Si", "N", "Mo", "N", "Si", "N", "N", "Si", "N", "Mo", "N", "Si", "N", "N", "Si", "N", "Mo", "N", "Si", "N", "N", "Si", "N", "Mo", "N", "Si", "N", "N", "Si", "N", "Pb", "Pb", "Pb", "Pb", "Pb", "Pb", "Pb", "Pb", "Pb", "Pb", "Pb", "Pb", "Pb", "Pb", "Pb", "Pb", "Pb", "Pb", "Pb", "Pb", "Pb", "Pb", "Pb", "Pb", "Pb", "Pb", "Pb", "Pb", "Pb", "Pb", "Pb", "Pb", "Pb", "Pb", "Pb", "Pb"], "positions_A": [[-8.506, 3.328, 22.577], [-8.506, 4.997, 23.837], [-8.506, 4.996, 25.572], [-7.061, 4.162, 26.076], [-8.506, 4.998, 21.313], [-8.504, 4.997, 19.591], [-7.059, 4.163, 19.076], [-9.95, 5.83, 22.577], [-9.951, 7.499, 23.837], [-9.951, 7.498, 25.572], [-8.506, 6.665, 26.077], [-9.952, 7.499, 21.312], [-9.947, 7.499, 19.59], [-8.503, 6.666, 19.077], [-11.394, 8.332, 22.577], [-11.396, 10.001, 23.837], [-11.395, 10.0, 25.572], [-9.95, 9.167, 26.077], [-11.396, 10.002, 21.314], [-11.393, 10.002, 19.593], [-9.949, 9.168, 19.078], [-7.061, 5.83, 22.577], [-7.062, 7.499, 23.837], [-7.061, 7.498, 25.572], [-5.616, 6.665, 26.076], [-7.061, 7.5, 21.312], [-7.06, 7.501, 19.59], [-5.615, 6.666, 19.075], [-8.506, 8.332, 22.577], [-8.506, 10.001, 23.837], [-8.506, 10.0, 25.572], [-7.061, 9.167, 26.077], [-8.507, 10.003, 21.312], [-8.504, 10.001, 19.591], [-7.06, 9.168, 19.078], [-9.95, 10.834, 22.577], [-9.951, 12.504, 23.837], [-9.951, 12.502, 25.572], [-8.506, 11.669, 26.076], [-9.951, 12.505, 21.313], [-9.95, 12.503, 19.592], [-8.504, 11.67, 19.075], [-5.617, 8.333, 22.577], [-5.618, 10.001, 23.837], [-5.617, 10.0, 25.572], [-4.172, 9.167, 26.077], [-5.617, 10.003, 21.313], [-5.615, 10.002, 19.592], [-4.171, 9.169, 19.079], [-7.061, 10.834, 22.577], [-7.062, 12.504, 23.837], [-7.061, 12.502, 25.572], [-5.616, 11.669, 26.076], [-7.062, 12.505, 21.312], [-7.059, 12.502, 19.591], [-5.615, 11.67, 19.076], [-8.506, 13.337, 22.577], [-8.506, 15.006, 23.837], [-8.506, 15.005, 25.572], [-7.061, 14.171, 26.076], [-8.506, 15.006, 21.312], [-8.505, 15.006, 19.592], [-7.059, 14.172, 19.073], [-2.727, 8.333, 22.578], [-2.728, 10.002, 23.837], [-2.727, 10.0, 25.572], [-1.282, 9.167, 26.077], [-2.728, 10.002, 21.313], [-2.725, 10.002, 19.591], [-1.281, 9.167, 19.08], [-4.172, 10.834, 22.577], [-4.173, 12.504, 23.837], [-4.172, 12.503, 25.572], [-2.727, 11.669, 26.077], [-4.173, 12.504, 21.313], [-4.169, 12.503, 19.592], [-2.725, 11.67, 19.08], [-5.616, 13.337, 22.577], [-5.617, 15.006, 23.837], [-5.617, 15.005, 25.572], [-4.172, 14.171, 26.076], [-5.617, 15.006, 21.312], [-5.613, 15.007, 19.591], [-4.169, 14.172, 19.074], [-7.061, 15.839, 22.577], [-7.062, 17.508, 23.837], [-7.062, 17.507, 25.572], [-5.616, 16.673, 26.076], [-7.061, 17.508, 21.313], [-7.06, 17.51, 19.592], [-5.615, 16.675, 19.074], [-1.946, 6.675, 15.676], [-4.329, 4.168, 15.716], [-0.959, 3.353, 15.672], [-6.732, 1.665, 15.666], [-3.358, 0.845, 15.671], [-0.001, 0.0, 15.638], [-5.783, -1.66, 15.68], [-5.311, 7.499, 15.677], [-7.699, 4.996, 15.663], [-8.668, 1.112, 12.889], [-3.852, 6.116, 12.889], [-7.705, -2.224, 12.889], [-6.26, 3.614, 12.889], [-2.889, 2.78, 12.889], [-6.742, -5.56, 12.889], [-5.297, 0.278, 12.889], [-1.926, -0.556, 12.889], [-4.334, -3.058, 12.889], [-8.186, 3.058, 9.773], [-3.371, 8.063, 9.773], [-7.223, -0.278, 9.773], [-5.779, 5.56, 9.773], [-2.408, 4.726, 9.773], [-6.26, -3.614, 9.773], [-4.816, 2.224, 9.773], [-1.445, 1.39, 9.773], [-3.852, -1.112, 9.773], [-4.816, -5.004, 7.0], [-7.223, -7.507, 7.0], [-6.742, 1.668, 7.0], [-2.408, -2.502, 7.0], [-1.926, 6.672, 7.0], [-5.779, -1.668, 7.0], [-4.334, 4.17, 7.0], [-0.963, 3.336, 7.0], [-3.371, 0.834, 7.0]]}, "structure_after_dft": {"cell_A": [[-2.889, 10.009, 0.0], [-7.223, -7.507, 0.0], [0.0, 0.0, 33.077]], "symbols": ["Mo", "N", "Si", "N", "N", "Si", "N", "Mo", "N", "Si", "N", "N", "Si", "N", "Mo", "N", "Si", "N", "N", "Si", "N", "Mo", "N", "Si", "N", "N", "Si", "N", "Mo", "N", "Si", "N", "N", "Si", "N", "Mo", "N", "Si", "N", "N", "Si", "N", "Mo", "N", "Si", "N", "N", "Si", "N", "Mo", "N", "Si", "N", "N", "Si", "N", "Mo", "N", "Si", "N", "N", "Si", "N", "Mo", "N", "Si", "N", "N", "Si", "N", "Mo", "N", "Si", "N", "N", "Si", "N", "Mo", "N", "Si", "N", "N", "Si", "N", "Mo", "N", "Si", "N", "N", "Si", "N", "Pb", "Pb", "Pb", "Pb", "Pb", "Pb", "Pb", "Pb", "Pb", "Pb", "Pb", "Pb", "Pb", "Pb", "Pb", "Pb", "Pb", "Pb", "Pb", "Pb", "Pb", "Pb", "Pb", "Pb", "Pb", "Pb", "Pb", "Pb", "Pb", "Pb", "Pb", "Pb", "Pb", "Pb", "Pb", "Pb"], "positions_A": [[-8.512, 3.319, 22.599], [-8.512, 4.987, 23.843], [-8.513, 4.986, 25.578], [-7.068, 4.152, 26.074], [-8.512, 4.988, 21.354], [-8.512, 4.988, 19.621], [-7.067, 4.154, 19.125], [-9.957, 5.821, 22.599], [-9.957, 7.489, 23.844], [-9.958, 7.489, 25.578], [-8.513, 6.654, 26.074], [-9.957, 7.49, 21.354], [-9.956, 7.49, 19.621], [-8.511, 6.656, 19.126], [-11.402, 8.323, 22.599], [-11.402, 9.991, 23.843], [-11.402, 9.991, 25.578], [-9.958, 9.157, 26.074], [-11.401, 9.992, 21.354], [-11.4, 9.993, 19.621], [-9.956, 9.158, 19.126], [-7.068, 5.821, 22.599], [-7.068, 7.489, 23.843], [-7.068, 7.489, 25.578], [-5.624, 6.654, 26.074], [-7.067, 7.49, 21.354], [-7.067, 7.49, 19.621], [-5.622, 6.657, 19.125], [-8.512, 8.324, 22.599], [-8.512, 9.991, 23.844], [-8.513, 9.991, 25.578], [-7.068, 9.157, 26.074], [-8.512, 9.992, 21.354], [-8.511, 9.992, 19.621], [-7.067, 9.158, 19.126], [-9.957, 10.826, 22.599], [-9.957, 12.494, 23.843], [-9.958, 12.493, 25.578], [-8.513, 11.659, 26.074], [-9.956, 12.494, 21.354], [-9.957, 12.495, 19.621], [-8.512, 11.66, 19.125], [-5.623, 8.323, 22.599], [-5.623, 9.991, 23.843], [-5.624, 9.991, 25.578], [-4.179, 9.157, 26.074], [-5.623, 9.992, 21.354], [-5.622, 9.992, 19.621], [-4.177, 9.158, 19.126], [-7.068, 10.826, 22.599], [-7.068, 12.494, 23.843], [-7.068, 12.493, 25.578], [-5.624, 11.659, 26.074], [-7.068, 12.495, 21.354], [-7.067, 12.494, 19.62], [-5.622, 11.66, 19.125], [-8.512, 13.328, 22.599], [-8.512, 14.996, 23.843], [-8.513, 14.995, 25.578], [-7.068, 14.161, 26.074], [-8.512, 14.996, 21.353], [-8.512, 14.997, 19.62], [-7.066, 14.162, 19.122], [-2.734, 8.323, 22.599], [-2.734, 9.991, 23.844], [-2.734, 9.991, 25.578], [-1.29, 9.157, 26.074], [-2.734, 9.992, 21.354], [-2.733, 9.992, 19.621], [-1.288, 9.158, 19.126], [-4.178, 10.826, 22.599], [-4.179, 12.493, 23.843], [-4.179, 12.493, 25.578], [-2.734, 11.659, 26.074], [-4.179, 12.494, 21.354], [-4.177, 12.494, 19.621], [-2.733, 11.66, 19.126], [-5.623, 13.328, 22.599], [-5.623, 14.996, 23.843], [-5.624, 14.995, 25.578], [-4.179, 14.161, 26.074], [-5.623, 14.996, 21.354], [-5.621, 14.996, 19.62], [-4.177, 14.162, 19.125], [-7.068, 15.83, 22.599], [-7.068, 17.498, 23.843], [-7.068, 17.497, 25.578], [-5.624, 16.663, 26.074], [-7.067, 17.498, 21.354], [-7.066, 17.499, 19.621], [-5.621, 16.665, 19.125], [-1.939, 6.672, 15.543], [-4.329, 4.167, 15.544], [-0.963, 3.353, 15.541], [-6.73, 1.654, 15.538], [-3.36, 0.844, 15.541], [0.002, 0.004, 15.531], [-5.774, -1.672, 15.536], [-5.3, 7.502, 15.539], [-7.691, 4.992, 15.541], [-8.668, 1.112, 12.812], [-3.852, 6.116, 12.812], [-7.705, -2.224, 12.812], [-6.26, 3.614, 12.812], [-2.889, 2.78, 12.812], [-6.742, -5.56, 12.812], [-5.297, 0.278, 12.812], [-1.926, -0.556, 12.812], [-4.334, -3.058, 12.812], [-8.186, 3.058, 9.801], [-3.371, 8.063, 9.801], [-7.223, -0.278, 9.801], [-5.779, 5.56, 9.801], [-2.408, 4.726, 9.801], [-6.26, -3.614, 9.801], [-4.816, 2.224, 9.801], [-1.445, 1.39, 9.801], [-3.852, -1.112, 9.801], [-4.816, -5.004, 7.07], [-7.223, -7.507, 7.07], [-6.742, 1.668, 7.07], [-2.408, -2.502, 7.07], [-1.926, 6.672, 7.07], [-5.779, -1.668, 7.07], [-4.334, 4.17, 7.07], [-0.963, 3.336, 7.07], [-3.371, 0.834, 7.07]]}}, {"contact_thickness": "5 planes", "contact_strains": [-0.0087, -0.0087], "area_A2": 93.98, "weight": 0.5, "values": {"electron_barrier_eV": 0.076, "hole_barrier_eV": 2.301, "work_function_of_slab_underside_eV": 3.632, "vacuum_level_change_on_adding_sheet_eV": -0.066, "rigid_work_of_separation_J_per_m2": 0.326, "spacing_between_outer_planes_A": 3.534}, "largest_force_eV_per_A": 0.01, "structure_from_learned_potential": {"cell_A": [[-2.889, 10.009, 0.0], [-7.223, -7.507, 0.0], [0.0, 0.0, 35.934]], "symbols": ["Mo", "N", "Si", "N", "N", "Si", "N", "Mo", "N", "Si", "N", "N", "Si", "N", "Mo", "N", "Si", "N", "N", "Si", "N", "Mo", "N", "Si", "N", "N", "Si", "N", "Mo", "N", "Si", "N", "N", "Si", "N", "Mo", "N", "Si", "N", "N", "Si", "N", "Mo", "N", "Si", "N", "N", "Si", "N", "Mo", "N", "Si", "N", "N", "Si", "N", "Mo", "N", "Si", "N", "N", "Si", "N", "Mo", "N", "Si", "N", "N", "Si", "N", "Mo", "N", "Si", "N", "N", "Si", "N", "Mo", "N", "Si", "N", "N", "Si", "N", "Mo", "N", "Si", "N", "N", "Si", "N", "Pb", "Pb", "Pb", "Pb", "Pb", "Pb", "Pb", "Pb", "Pb", "Pb", "Pb", "Pb", "Pb", "Pb", "Pb", "Pb", "Pb", "Pb", "Pb", "Pb", "Pb", "Pb", "Pb", "Pb", "Pb", "Pb", "Pb", "Pb", "Pb", "Pb", "Pb", "Pb", "Pb", "Pb", "Pb", "Pb", "Pb", "Pb", "Pb", "Pb", "Pb", "Pb", "Pb", "Pb", "Pb"], "positions_A": [[-8.508, 3.327, 25.434], [-8.509, 4.996, 26.694], [-8.509, 4.994, 28.429], [-7.064, 4.161, 28.933], [-8.508, 4.996, 24.169], [-8.507, 4.996, 22.449], [-7.062, 4.162, 21.931], [-9.953, 5.828, 25.433], [-9.954, 7.498, 26.693], [-9.953, 7.496, 28.428], [-8.508, 6.663, 28.933], [-9.954, 7.497, 24.168], [-9.95, 7.497, 22.447], [-8.506, 6.664, 21.933], [-11.397, 8.33, 25.433], [-11.398, 9.999, 26.694], [-11.398, 9.999, 28.429], [-9.953, 9.165, 28.934], [-11.399, 10.0, 24.17], [-11.395, 10.0, 22.45], [-9.951, 9.165, 21.933], [-7.064, 5.829, 25.433], [-7.065, 7.498, 26.693], [-7.064, 7.496, 28.429], [-5.619, 6.663, 28.933], [-7.063, 7.498, 24.168], [-7.062, 7.499, 22.447], [-5.617, 6.665, 21.929], [-8.508, 8.331, 25.433], [-8.509, 10.0, 26.693], [-8.509, 9.998, 28.429], [-7.064, 9.165, 28.934], [-8.509, 10.001, 24.169], [-8.507, 9.999, 22.448], [-7.062, 9.167, 21.934], [-9.953, 10.833, 25.434], [-9.953, 12.502, 26.694], [-9.953, 12.501, 28.429], [-8.508, 11.667, 28.933], [-9.953, 12.503, 24.169], [-9.953, 12.501, 22.449], [-8.508, 11.668, 21.93], [-5.619, 8.331, 25.434], [-5.62, 10.0, 26.694], [-5.619, 9.999, 28.429], [-4.174, 9.165, 28.933], [-5.619, 10.001, 24.169], [-5.618, 10.0, 22.449], [-4.173, 9.167, 21.934], [-7.064, 10.833, 25.433], [-7.064, 12.502, 26.693], [-7.064, 12.501, 28.428], [-5.619, 11.668, 28.933], [-7.065, 12.504, 24.167], [-7.062, 12.5, 22.446], [-5.618, 11.668, 21.93], [-8.508, 13.335, 25.433], [-8.509, 15.004, 26.693], [-8.508, 15.003, 28.428], [-7.064, 14.17, 28.932], [-8.508, 15.005, 24.167], [-8.508, 15.005, 22.447], [-7.062, 14.17, 21.925], [-2.73, 8.331, 25.434], [-2.731, 10.0, 26.694], [-2.73, 9.999, 28.429], [-1.285, 9.165, 28.934], [-2.73, 10.0, 24.17], [-2.728, 10.0, 22.448], [-1.284, 9.165, 21.935], [-4.174, 10.833, 25.434], [-4.176, 12.502, 26.693], [-4.175, 12.501, 28.428], [-2.73, 11.668, 28.933], [-4.176, 12.503, 24.168], [-4.171, 12.501, 22.448], [-2.727, 11.668, 21.936], [-5.619, 13.335, 25.433], [-5.62, 15.004, 26.692], [-5.62, 15.003, 28.428], [-4.174, 14.17, 28.933], [-5.62, 15.004, 24.166], [-5.616, 15.005, 22.446], [-4.172, 14.169, 21.928], [-7.063, 15.838, 25.433], [-7.065, 17.506, 26.693], [-7.064, 17.505, 28.428], [-5.619, 16.672, 28.933], [-7.063, 17.506, 24.169], [-7.062, 17.509, 22.449], [-5.617, 16.674, 21.928], [-1.949, 6.675, 18.565], [-4.318, 4.162, 18.612], [-0.951, 3.36, 18.557], [-6.715, 1.658, 18.551], [-3.342, 0.846, 18.558], [0.004, -0.005, 18.514], [-5.777, -1.662, 18.563], [-5.312, 7.485, 18.563], [-7.689, 4.984, 18.548], [-8.668, 1.112, 15.752], [-3.852, 6.116, 15.752], [-7.705, -2.224, 15.752], [-6.26, 3.614, 15.752], [-2.889, 2.78, 15.752], [-6.742, -5.56, 15.752], [-5.297, 0.278, 15.752], [-1.926, -0.556, 15.752], [-4.334, -3.058, 15.752], [-8.186, 3.058, 12.785], [-3.371, 8.063, 12.785], [-7.223, -0.278, 12.785], [-5.779, 5.56, 12.785], [-2.408, 4.726, 12.785], [-6.26, -3.614, 12.785], [-4.816, 2.224, 12.785], [-1.445, 1.39, 12.785], [-3.852, -1.112, 12.785], [-4.816, -5.004, 9.806], [-7.223, -7.507, 9.806], [-6.742, 1.668, 9.806], [-2.408, -2.502, 9.806], [-1.926, 6.672, 9.806], [-5.779, -1.668, 9.806], [-4.334, 4.17, 9.806], [-0.963, 3.336, 9.806], [-3.371, 0.834, 9.806], [-4.334, -3.058, 7.0], [-6.742, -5.56, 7.0], [-6.26, 3.614, 7.0], [-1.926, -0.556, 7.0], [-8.668, 1.112, 7.0], [-5.297, 0.278, 7.0], [-3.852, 6.116, 7.0], [-7.705, -2.224, 7.0], [-2.889, 2.78, 7.0]]}, "structure_after_dft": {"cell_A": [[-2.889, 10.009, 0.0], [-7.223, -7.507, 0.0], [0.0, 0.0, 35.934]], "symbols": ["Mo", "N", "Si", "N", "N", "Si", "N", "Mo", "N", "Si", "N", "N", "Si", "N", "Mo", "N", "Si", "N", "N", "Si", "N", "Mo", "N", "Si", "N", "N", "Si", "N", "Mo", "N", "Si", "N", "N", "Si", "N", "Mo", "N", "Si", "N", "N", "Si", "N", "Mo", "N", "Si", "N", "N", "Si", "N", "Mo", "N", "Si", "N", "N", "Si", "N", "Mo", "N", "Si", "N", "N", "Si", "N", "Mo", "N", "Si", "N", "N", "Si", "N", "Mo", "N", "Si", "N", "N", "Si", "N", "Mo", "N", "Si", "N", "N", "Si", "N", "Mo", "N", "Si", "N", "N", "Si", "N", "Pb", "Pb", "Pb", "Pb", "Pb", "Pb", "Pb", "Pb", "Pb", "Pb", "Pb", "Pb", "Pb", "Pb", "Pb", "Pb", "Pb", "Pb", "Pb", "Pb", "Pb", "Pb", "Pb", "Pb", "Pb", "Pb", "Pb", "Pb", "Pb", "Pb", "Pb", "Pb", "Pb", "Pb", "Pb", "Pb", "Pb", "Pb", "Pb", "Pb", "Pb", "Pb", "Pb", "Pb", "Pb"], "positions_A": [[-8.514, 3.321, 25.413], [-8.513, 4.99, 26.657], [-8.513, 4.99, 28.392], [-7.069, 4.156, 28.888], [-8.514, 4.989, 24.169], [-8.514, 4.99, 22.438], [-7.069, 4.156, 21.938], [-9.958, 5.824, 25.413], [-9.958, 7.492, 26.657], [-9.958, 7.492, 28.392], [-8.513, 6.658, 28.888], [-9.958, 7.491, 24.169], [-9.958, 7.492, 22.438], [-8.513, 6.658, 21.938], [-11.403, 8.326, 25.413], [-11.403, 9.994, 26.657], [-11.402, 9.994, 28.392], [-9.958, 9.16, 28.888], [-11.403, 9.994, 24.169], [-11.402, 9.994, 22.438], [-9.958, 9.159, 21.938], [-7.069, 5.824, 25.413], [-7.069, 7.492, 26.657], [-7.069, 7.492, 28.392], [-5.624, 6.658, 28.888], [-7.069, 7.492, 24.169], [-7.069, 7.492, 22.438], [-5.624, 6.658, 21.938], [-8.513, 8.326, 25.413], [-8.513, 9.994, 26.657], [-8.513, 9.994, 28.392], [-7.069, 9.16, 28.888], [-8.514, 9.994, 24.169], [-8.514, 9.993, 22.438], [-7.069, 9.16, 21.938], [-9.958, 10.828, 25.413], [-9.958, 12.496, 26.657], [-9.958, 12.496, 28.392], [-8.513, 11.662, 28.888], [-9.958, 12.496, 24.169], [-9.959, 12.496, 22.438], [-8.514, 11.662, 21.938], [-5.624, 8.326, 25.413], [-5.624, 9.994, 26.657], [-5.624, 9.994, 28.392], [-4.179, 9.16, 28.888], [-5.624, 9.994, 24.169], [-5.624, 9.993, 22.438], [-4.18, 9.16, 21.938], [-7.069, 10.828, 25.413], [-7.069, 12.496, 26.657], [-7.069, 12.496, 28.392], [-5.624, 11.662, 28.888], [-7.069, 12.496, 24.169], [-7.069, 12.495, 22.438], [-5.625, 11.662, 21.938], [-8.514, 13.33, 25.413], [-8.513, 14.998, 26.657], [-8.513, 14.998, 28.392], [-7.069, 14.164, 28.888], [-8.513, 14.998, 24.169], [-8.514, 14.999, 22.438], [-7.069, 14.164, 21.938], [-2.735, 8.326, 25.413], [-2.735, 9.994, 26.657], [-2.735, 9.994, 28.392], [-1.29, 9.16, 28.888], [-2.735, 9.994, 24.169], [-2.735, 9.994, 22.437], [-1.29, 9.159, 21.938], [-4.18, 10.828, 25.413], [-4.18, 12.496, 26.657], [-4.179, 12.496, 28.392], [-2.735, 11.662, 28.888], [-4.18, 12.496, 24.169], [-4.18, 12.495, 22.438], [-2.735, 11.662, 21.938], [-5.624, 13.33, 25.413], [-5.624, 14.998, 26.657], [-5.624, 14.998, 28.392], [-4.179, 14.164, 28.888], [-5.624, 14.998, 24.169], [-5.624, 14.998, 22.438], [-4.18, 14.164, 21.938], [-7.069, 15.832, 25.413], [-7.069, 17.501, 26.657], [-7.069, 17.501, 28.392], [-5.624, 16.667, 28.888], [-7.069, 17.5, 24.169], [-7.069, 17.501, 22.438], [-5.624, 16.666, 21.938], [-1.94, 6.673, 18.407], [-4.331, 4.17, 18.412], [-0.959, 3.347, 18.405], [-6.739, 1.663, 18.402], [-3.365, 0.845, 18.405], [-0.003, 0.002, 18.398], [-5.779, -1.668, 18.401], [-5.303, 7.503, 18.404], [-7.696, 4.995, 18.403], [-8.668, 1.112, 15.722], [-3.852, 6.116, 15.722], [-7.705, -2.224, 15.722], [-6.26, 3.614, 15.722], [-2.889, 2.78, 15.722], [-6.742, -5.56, 15.722], [-5.297, 0.278, 15.722], [-1.926, -0.556, 15.722], [-4.334, -3.058, 15.722], [-8.186, 3.058, 12.81], [-3.371, 8.063, 12.81], [-7.223, -0.278, 12.81], [-5.779, 5.56, 12.81], [-2.408, 4.726, 12.81], [-6.26, -3.614, 12.81], [-4.816, 2.224, 12.81], [-1.445, 1.39, 12.81], [-3.852, -1.112, 12.81], [-4.816, -5.004, 9.877], [-7.223, -7.507, 9.877], [-6.742, 1.668, 9.877], [-2.408, -2.502, 9.877], [-1.926, 6.672, 9.877], [-5.779, -1.668, 9.877], [-4.334, 4.17, 9.877], [-0.963, 3.336, 9.877], [-3.371, 0.834, 9.877], [-4.334, -3.058, 7.201], [-6.742, -5.56, 7.201], [-6.26, 3.614, 7.201], [-1.926, -0.556, 7.201], [-8.668, 1.112, 7.201], [-5.297, 0.278, 7.201], [-3.852, 6.116, 7.201], [-7.705, -2.224, 7.201], [-2.889, 2.78, 7.201]]}}], "notes_on_the_results": {"notes": ["in the slab's own method the sheet's conduction edge lies at +0.06 eV from the Fermi level, so with 0.1 eV of smearing electrons enter that band and hold the Fermi level there; the electron barrier uses HSE06's edge with its spin–orbit shift, which lies at +0.07 eV from that one"]}, "run_times": ["starting structure from the learned potential PET-MAD, 2 runs (127 to 136 atoms): 46 to 84 s each on 16 vCPUs (AMD EPYC).", "r²SCAN+rVV10 relaxation in our DFT code, 2 runs (127 to 136 atoms): 334 to 522 s each on 60 vCPUs (AMD EPYC).", "r²SCAN+rVV10 single point in our DFT code, 2 runs (127 to 136 atoms): 270 to 284 s each on 60 vCPUs (AMD EPYC, Intel Xeon).", "r²SCAN+rVV10 single points on the whole and its two parts in our DFT code (127 atoms): 71 s on 60 vCPUs (AMD EPYC).", "r²SCAN+rVV10 single points on the whole and its two parts in our DFT code (136 atoms): 219 s on 60 vCPUs (AMD EPYC)."]}